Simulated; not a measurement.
{"formula": "InAlP2", "space_group": "P-4m2", "property": "a dopant's or impurity's charge states, levels and formation energy", "of": {"defect": "Sb on Al's site"}, "series": ["Guests on Al's site in InAlP2 (P-4m2)", "Sb on Al's site in different crystals"], "results": {"r²SCAN": {"method": {"name": "r²SCAN supercell at one k-point, searched from several starting structures in PBEsol, corrected for its size, and set against HSE06's band edges, with the energies of the states that are stable or nearly so from a larger supercell of 96 atoms", "program": "VASP 6.6.1 for the supercells and the alignment of the band edges, and our DFT code for the host's permittivities, gap in HSE06 and competing phases, with our own scripts for the search, the relaxations and the size correction", "known_error": "As it's run here, against 16 measured levels of s and p elements on a site (12 in Si or Ge), this method was 0.09 eV off on average, or 7% of the gap (34% at worst), where guessing mid-gap is 31% off. That passed our mark. It gave no value for 2 more. The tests of the method as it's run here weren't blind: the calculation, and our rules for which values count, were refined after results on those cases had been seen, though nothing was fitted to them. Formation energies were checked only for 8 interstitial 3d metals in Si, and were 0.43 eV (16%) from measured ones on average, and mostly too low.", "formation_energies": "They are VASP's, all raised by 0.01 eV, which is our DFT code's difference from it on single points at a charge of +1, each with its own elements. That is because VASP's PAW files here are lighter."}, "values": {"host_band_gap_in_HSE06_eV": 2.27, "stable_charges": [2, 1, 0, -1], "transition_levels": [{"charges": "+2/+1", "above_valence_band_eV": 0.86, "below_conduction_band_eV": 1.4}, {"charges": "+1/0", "above_valence_band_eV": 1.27, "below_conduction_band_eV": 0.99}, {"charges": "0/-1", "above_valence_band_eV": 2.1, "below_conduction_band_eV": 0.16}], "formation_energy_with_fermi_level_at_valence_band_top_eV": {"+2": -0.35, "+1": 0.51, "0": 1.79, "-1": 3.89, "-2": 6.28}, "formation_energy_with_fermi_level_in_mid_gap_eV": 1.65, "growth_for_these_energies": {"favours_the_defect": "most", "chemical_potentials_from_elements_at_0_K_eV": {"Sb": 0.0, "Al": -1.49}, "in_equilibrium_with": ["the phases into which the crystal would decompose, in its place", "elemental P", "elemental Sb", "solid AlP from the Materials Project"]}, "unpaired_electrons": {"+2": 0, "+1": 1, "0": 0, "-1": 1}}, "bader_charges": {"method": "Bader's partition of r²SCAN's density in our DFT code, on VASP's structures and spins, in units of e. They are usually much smaller than formal charges.", "by_the_cell's_charge": {"+2": {"guest": 0.89, "atom_that_it_replaces": 2.2, "nearest_neighbours": [{"element": "P", "count": 4, "mean_charge": -1.05, "in_the_perfect_crystal": -1.59}]}, "+1": {"guest": 0.82, "atom_that_it_replaces": 2.2, "nearest_neighbours": [{"element": "P", "count": 4, "mean_charge": -1.15, "in_the_perfect_crystal": -1.59}]}, "0": {"guest": 0.79, "atom_that_it_replaces": 2.2, "nearest_neighbours": [{"element": "P", "count": 4, "mean_charge": -1.24, "in_the_perfect_crystal": -1.59}]}, "−1": {"guest": 0.53, "atom_that_it_replaces": 2.2, "nearest_neighbours": [{"element": "P", "count": 4, "mean_charge": -1.28, "in_the_perfect_crystal": -1.59}]}}}, "second_code": {"method": "Our DFT code repeated the stable states in r²SCAN as single points on VASP's structures and spins, with its own PAW files and its own energies of the elements. It then searched each for a lower electronic state, with the spin free and the atoms held. The structures, the band edges, any change in a larger supercell and any hydrogen-like estimate are taken from the first calculation, so those aren't checked.", "levels_above_valence_band": {"(+2/+1)": {"VASP_eV": 0.86, "dft_eV": 0.89, "difference_as_percent_of_the_gap": 1.1}, "(+1/0)": {"VASP_eV": 1.27, "dft_eV": 1.27, "difference_as_percent_of_the_gap": 0.0}, "(0/−1)": {"VASP_eV": 2.1, "dft_eV": 2.1, "difference_as_percent_of_the_gap": -0.2}}, "formation_energy_from_the_elements_in_mid_gap": {"VASP_eV": 3.13, "dft_eV": 3.14, "difference_as_percent": 0.3}, "search_by_charge": {"+2": "It found no state more than 0.05 eV lower.", "+1": "It found no state more than 0.05 eV lower.", "0": "It found no state more than 0.05 eV lower.", "−1": "It found no state more than 0.05 eV lower."}}, "g0w0": {"method": "Our DFT code ran G₀W₀ from r²SCAN, without spin–orbit coupling, on the host's own cell, with a k-mesh of 4×4×3, and on the defect's closed shells, with the supercell's 48 sites and one k-point. A closed shell's quasiparticle gives the level with the atoms held, and our own code corrects that for the cell's size, taking its charge as a point. VASP's energy of the relaxation that follows is added where an electron leaves, and subtracted where one arrives. A level that takes several electrons at once is the mean of its steps. These levels weren't converged in the cell's size or checked against measurements, and a d or f level can depend strongly on the functional from which G₀W₀ starts.", "host's_gap_eV": 2.49, "levels": {"(+2/+1)": {"r²SCAN's_level_as_percent_of_HSE06's_gap": 38, "G₀W₀'s_level_above_its_valence_band_eV": 0.97, "as_percent_of_its_gap": 39, "steps": [{"from_charge": 2, "to_charge": 1, "G₀W₀'s_level_with_the_atoms_held_eV": 1.19, "r²SCAN's_relaxation_energy_eV": 0.28, "change_in_a_larger_supercell_eV": 0.06}]}, "(+1/0)": {"r²SCAN's_level_as_percent_of_HSE06's_gap": 56, "G₀W₀'s_level_above_its_valence_band_eV": 1.34, "as_percent_of_its_gap": 54, "steps": [{"from_charge": 0, "to_charge": 1, "G₀W₀'s_level_with_the_atoms_held_eV": 1.07, "r²SCAN's_relaxation_energy_eV": 0.25, "change_in_a_larger_supercell_eV": 0.02}]}, "(0/−1)": {"r²SCAN's_level_as_percent_of_HSE06's_gap": 93, "G₀W₀'s_level_above_its_valence_band_eV": 2.25, "as_percent_of_its_gap": 90, "steps": [{"from_charge": 0, "to_charge": -1, "G₀W₀'s_level_with_the_atoms_held_eV": 2.47, "r²SCAN's_relaxation_energy_eV": 0.17, "change_in_a_larger_supercell_eV": -0.05}]}}}}, "HSE06": {"method": {"name": "HSE06 supercell at one k-point, with the atoms relaxed from where r²SCAN left them after a search in PBEsol, and corrected for its size, with r²SCAN's changes of energy in a larger supercell of 96 atoms", "program": "Our DFT code, after the semilocal runs in VASP 6.6.1, with our own scripts for the search, the relaxations and the size correction", "known_error": "As it's run here, against 18 measured levels of s and p elements on a site (13 in Si or Ge), this method was 0.08 eV off on average, or 9% of the gap (36% at worst), and mostly too high, where guessing mid-gap is 32% off. That passed our mark. The tests of the method as it's run here weren't blind: the calculation, and our rules for which values count, were refined after results on those cases had been seen, though nothing was fitted to them."}, "values": {"host_band_gap_eV": 2.27, "stable_charges": [2, 1, 0, -1], "transition_levels": [{"charges": "+2/+1", "above_valence_band_eV": 0.96, "below_conduction_band_eV": 1.31}, {"charges": "+1/0", "above_valence_band_eV": 1.27, "below_conduction_band_eV": 0.99}, {"charges": "0/-1", "above_valence_band_eV": 2.11, "below_conduction_band_eV": 0.16}]}}, "DD-RSH-CAM": {"method": {"name": "DD-RSH-CAM supercell at one k-point, with the atoms relaxed from where r²SCAN left them after a search in PBEsol, and corrected for its size, with r²SCAN's changes of energy in a larger supercell of 96 atoms", "program": "Our DFT code, after the semilocal runs in VASP 6.6.1, with our own scripts for the search, the relaxations and the size correction", "known_error": "As it's run here, against 16 measured levels of s and p elements on a site (13 in Si or Ge), this method was 0.10 eV off on average, or 10% of the gap (42% at worst), and mostly too high, where guessing mid-gap is 31% off. That passed our mark. It gave no value for 2 more. The tests of the method as it's run here weren't blind: the calculation, and our rules for which values count, were refined after results on those cases had been seen, though nothing was fitted to them."}, "values": {"host_band_gap_eV": 2.38, "stable_charges": [2, 1, 0, -1], "transition_levels": [{"charges": "+2/+1", "above_valence_band_eV": 1.04, "below_conduction_band_eV": 1.33}, {"charges": "+1/0", "above_valence_band_eV": 1.35, "below_conduction_band_eV": 1.02}, {"charges": "0/-1", "above_valence_band_eV": 2.16, "below_conduction_band_eV": 0.21}], "capture_of_a_carrier": {"charge_before": 2, "captures": "electron", "zero_phonon_line_eV": 1.33, "relaxation_energy_eV": 0.3, "mean_phonon_energy_meV": 38, "huang_rhys_factor": 7.9, "classical_barrier_to_nonradiative_capture_eV": 0.87, "emission_peak_if_radiative_eV": 1.03, "emission_width_at_300_K_eV": 0.32}}}}, "formation_energy_from_the_elements_in_mid_gap": {"about": "The guest comes from its element at 0 K, and any atom that it replaces returns to its own, so no compound limits their chemical potentials. The Fermi level is in the middle of HSE06's gap, and each method has its own lowest charge there. The elements have r²SCAN's structures and magnetic orders in each method, but for weak moments and moves worth under 0.05 eV, and any change that r²SCAN found in a larger supercell is added in each. Unless it's noted otherwise, the r²SCAN and rev-vdW-DF2 values are VASP's, shifted by our DFT code's difference from it on single points in r²SCAN. The HSE06 value comes from the same code and supercells as its levels, with no dispersion forces. The rev-vdW-DF2 value comes from single points in VASP on r²SCAN's structures and spins, at each charge within 0.5 eV of the lowest in r²SCAN. HSE06's and rev-vdW-DF2's formation energies haven't been checked against measurements. The charge in mid-gap is +1 in r²SCAN, +1 in HSE06, 0 in rev-vdW-DF2.", "r²SCAN": {"program": "VASP, shifted towards our DFT code", "charge": 1, "energy_eV": 3.14}, "HSE06": {"program": "our DFT code", "charge": 1, "energy_eV": 3.18, "by_charge_with_fermi_level_at_valence_band_top_eV": {"+2": 1.09, "+1": 2.05, "0": 3.32, "−1": 5.43}}, "rev-vdW-DF2": {"program": "VASP, shifted towards our DFT code", "charge": 0, "energy_eV": 3.04}, "agreement": {"on_the_sign": "they agree", "spread_eV": 0.14, "spread_as_percent_of_the_mean_size": 4}}, "explaining_quantities": {"about": "These are for the first supercell, and the charges that came out stable, except those whose energy is only an estimate. Each functional relaxes from the last one's structure, and stops once it's predicted to gain under 8 meV more (16 in r²SCAN, after its first step), so distances may be a few hundredths of an Å off its own minimum, or still the last one's. One k-point can split bonds that should be equal, by as much as 6% for a soft centre in a narrow gap, and so a splitting of that size doesn't show a real distortion. A guest's move off its site may be false too. Orbitals are Kohn–Sham ones at the supercell's one k-point, which misses the band edges, and count from that functional's own valence-band top with no correction for the cell's charge, so they aren't transition levels. The nearest atoms needn't all be bonded.", "host_band_edges_on_r²SCAN's_structure_with_the_mean_potentials_aligned": {"r²SCAN": {"valence_band_top_eV": 0.0, "conduction_band_bottom_eV": 1.92}, "HSE06": {"valence_band_top_eV": -0.27, "conduction_band_bottom_eV": 2.0}}, "host_static_permittivity_in_r²SCAN_principal_values": [10.9, 10.9, 11.0], "r²SCAN": {"moments_and_shares": "within VASP's atomic spheres", "nearest_atoms_of_the_replaced_atom_Å": {"P": [2.39, 2.39, 2.39, 2.39]}, "by_charge": {"+2": {"no_atom_moved_in_this_functional": true, "nearest_atoms_Å": {"P": [2.52, 2.52, 2.52, 2.53]}, "guest_off_its_site_Å": 0.01, "largest_move_of_a_host_atom_Å": 0.15, "the_cell's_moment_μB": 0, "highest_filled_orbital": {"eV": -0.49, "percent_on_the_guest": 0}, "lowest_empty_orbital": {"eV": 1.12, "percent_on_the_guest": 26}}, "+1": {"no_atom_moved_in_this_functional": true, "nearest_atoms_Å": {"P": [2.6, 2.6, 2.6, 2.61]}, "guest_off_its_site_Å": 0.04, "largest_move_of_a_host_atom_Å": 0.24, "the_cell's_moment_μB": 1, "moment_on_the_guest_μB": 0.09, "highest_filled_orbital": {"eV": 0.82, "percent_on_the_guest": 25}, "lowest_empty_orbital": {"eV": 1.29, "percent_on_the_guest": 25}}, "0": {"no_atom_moved_in_this_functional": true, "nearest_atoms_Å": {"P": [2.62, 2.62, 2.7, 2.71]}, "guest_off_its_site_Å": 0.25, "largest_move_of_a_host_atom_Å": 0.46, "the_cell's_moment_μB": 0, "highest_filled_orbital": {"eV": 0.96, "percent_on_the_guest": 22}, "lowest_empty_orbital": {"eV": 1.89, "percent_on_the_guest": 28}}, "-1": {"nearest_atoms_Å": {"P": [2.59, 2.66, 2.69, 2.97]}, "guest_off_its_site_Å": 0.66, "largest_move_of_a_host_atom_Å": 0.42, "the_cell's_moment_μB": 1, "moment_on_the_guest_μB": 0.21, "highest_filled_orbital": {"eV": 1.39, "percent_on_the_guest": 40}, "lowest_empty_orbital": {"eV": 1.93, "percent_on_the_guest": 33}}}}, "HSE06": {"moments_and_shares": "Hirshfeld's and Voronoi's, in our DFT code", "nearest_atoms_of_the_replaced_atom_Å": {"P": [2.39, 2.39, 2.39, 2.39]}, "by_charge": {"+2": {"nearest_atoms_Å": {"P": [2.5, 2.5, 2.5, 2.5]}, "guest_off_its_site_Å": 0.0, "largest_move_of_a_host_atom_Å": 0.12, "the_cell's_moment_μB": 0, "highest_filled_orbital": {"eV": -0.53, "percent_on_the_guest": 0}, "lowest_empty_orbital": {"eV": 1.68, "percent_on_the_guest": 15}}, "+1": {"nearest_atoms_Å": {"P": [2.58, 2.58, 2.6, 2.6]}, "guest_off_its_site_Å": 0.05, "largest_move_of_a_host_atom_Å": 0.24, "the_cell's_moment_μB": 1, "moment_on_the_guest_μB": 0.12, "highest_filled_orbital": {"eV": 0.96, "percent_on_the_guest": 15}, "lowest_empty_orbital": {"eV": 1.74, "percent_on_the_guest": 14}}, "0": {"nearest_atoms_Å": {"P": [2.6, 2.6, 2.71, 2.72]}, "guest_off_its_site_Å": 0.24, "largest_move_of_a_host_atom_Å": 0.46, "the_cell's_moment_μB": 0, "highest_filled_orbital": {"eV": 1.02, "percent_on_the_guest": 14}, "lowest_empty_orbital": {"eV": 2.3, "percent_on_the_guest": 16}}, "-1": {"nearest_atoms_Å": {"P": [2.58, 2.66, 2.68, 2.97]}, "guest_off_its_site_Å": 0.66, "largest_move_of_a_host_atom_Å": 0.41, "the_cell's_moment_μB": 1, "moment_on_the_guest_μB": 0.37, "highest_filled_orbital": {"eV": 1.46, "percent_on_the_guest": 30}, "lowest_empty_orbital": {"eV": 2.29, "percent_on_the_guest": 23}}}}, "DD-RSH-CAM": {"moments_and_shares": "Hirshfeld's and Voronoi's, in our DFT code", "nearest_atoms_of_the_replaced_atom_Å": {"P": [2.39, 2.39, 2.39, 2.39]}, "by_charge": {"+2": {"nearest_atoms_Å": {"P": [2.5, 2.5, 2.5, 2.5]}, "guest_off_its_site_Å": 0.01, "largest_move_of_a_host_atom_Å": 0.12, "the_cell's_moment_μB": 0, "highest_filled_orbital": {"eV": -0.52, "percent_on_the_guest": 0}, "lowest_empty_orbital": {"eV": 1.85, "percent_on_the_guest": 15}}, "+1": {"nearest_atoms_Å": {"P": [2.58, 2.58, 2.6, 2.6]}, "guest_off_its_site_Å": 0.05, "largest_move_of_a_host_atom_Å": 0.24, "the_cell's_moment_μB": 1, "moment_on_the_guest_μB": 0.12, "highest_filled_orbital": {"eV": 0.97, "percent_on_the_guest": 15}, "lowest_empty_orbital": {"eV": 1.9, "percent_on_the_guest": 14}}, "0": {"nearest_atoms_Å": {"P": [2.6, 2.6, 2.7, 2.72]}, "guest_off_its_site_Å": 0.25, "largest_move_of_a_host_atom_Å": 0.46, "the_cell's_moment_μB": 0, "highest_filled_orbital": {"eV": 1.01, "percent_on_the_guest": 14}, "lowest_empty_orbital": {"eV": 2.42, "percent_on_the_guest": 16}}, "-1": {"nearest_atoms_Å": {"P": [2.58, 2.65, 2.68, 2.96]}, "guest_off_its_site_Å": 0.66, "largest_move_of_a_host_atom_Å": 0.41, "the_cell's_moment_μB": 1, "moment_on_the_guest_μB": 0.35, "highest_filled_orbital": {"eV": 1.47, "percent_on_the_guest": 29}, "lowest_empty_orbital": {"eV": 2.41, "percent_on_the_guest": 22}}}}}, "structure": {"host": {"relaxed_in": "r²SCAN", "relaxed_by": "our DFT code", "cell": {"a": 4.016, "c": 5.694}, "sites": [["In", "1a", 0, 0, 0], ["Al", "1c", 0.5, 0.5, 0.5], ["P", "2g", 0, 0.5, 0.2724]], "starting_structure": "a calculated one, made by putting other elements into a structure from the Materials Project or the Crystallography Open Database and relaxing it with the learned potential PET-OMat"}, "defect_in_r²SCAN": {"supercell_vectors_Å": [[-4.016, -8.033, -5.694], [4.016, -8.033, 5.694], [-8.033, 4.016, 5.694]], "the_16_nearest_atoms_from_the_guest_by_charge_Å": {"+2": [["P", 0.0, -2.09, 1.4], ["P", 2.11, 0.0, -1.38], ["P", 0.01, 2.1, 1.4], ["P", -2.11, 0.0, -1.39], ["Al", 0.0, -4.06, -0.04], ["Al", 0.01, 4.06, -0.04], ["Al", -4.06, 0.0, 0.06], ["Al", 4.07, 0.0, 0.07], ["In", 2.0, -2.08, -2.89], ["In", 2.0, 2.08, -2.89], ["In", -1.99, -2.08, -2.91], ["In", -2.0, 2.08, -2.9], ["In", -2.07, 2.0, 2.92], ["In", 2.09, -1.99, 2.91], ["In", -2.08, -2.0, 2.91], ["In", 2.09, 1.99, 2.91]], "+1": [["P", -2.15, -0.01, -1.45], ["P", 2.15, 0.0, -1.46], ["P", 0.0, -2.2, 1.39], ["P", 0.0, 2.21, 1.39], ["Al", 4.05, 0.01, 0.0], ["In", 2.06, -2.02, 2.87], ["In", -2.06, 2.02, 2.87], ["In", -2.07, -2.02, 2.86], ["In", 2.06, 2.03, 2.87], ["Al", -4.07, -0.01, -0.03], ["Al", 0.01, -4.08, -0.06], ["Al", -0.01, 4.09, -0.06], ["In", -2.02, 2.06, -2.94], ["In", -2.02, -2.07, -2.93], ["In", 2.0, -2.07, -2.94], ["In", 2.01, 2.06, -2.95]], "0": [["P", 0.0, -2.07, 1.61], ["P", -0.01, 2.08, 1.61], ["P", 2.45, 0.01, -1.15], ["P", -2.43, -0.02, -1.21], ["In", 2.08, -2.02, -2.6], ["In", 2.09, 2.02, -2.61], ["In", -2.07, 1.99, -2.65], ["In", -2.08, -2.03, -2.66], ["Al", -0.07, 4.02, 0.21], ["Al", 0.04, -4.02, 0.22], ["In", 2.05, 2.01, 3.09], ["In", 2.06, -2.01, 3.09], ["Al", -4.22, -0.03, 0.25], ["In", -2.04, -2.0, 3.13], ["In", -2.05, 2.0, 3.12], ["Al", 4.26, 0.01, 0.28]], "-1": [["P", -1.78, 0.01, -1.89], ["P", 0.56, 2.38, 1.06], ["P", 0.59, -2.4, 1.05], ["P", 2.52, 0.0, -1.58], ["In", -1.45, -2.05, 2.48], ["In", -1.48, 2.05, 2.49], ["Al", -3.58, 0.01, -0.38], ["P", -3.45, -2.01, 0.9], ["In", 2.58, 2.04, 2.5], ["P", -3.5, 2.0, 0.93], ["In", 2.6, -2.07, 2.48], ["In", -1.5, -2.05, -3.28], ["In", -1.48, 2.06, -3.3], ["Al", 0.53, 4.14, -0.4], ["Al", 0.58, -4.15, -0.42], ["P", -1.44, 0.0, 4.0]]}}}, "notes": {"on all the methods": ["Charges from +2 to −2 were calculated, in a supercell of 48 atoms whose images lie 10.6 Å apart. There, at one mean-value k-point, away from Γ, VASP relaxed 59 defect structures with PBEsol, and then, with r²SCAN, the best at each charge that the defect held. A relaxation stops, often at its first step in the second functional, once it is predicted to gain under 4 meV more in the first or 8 meV in the second (16 after its first step), and that gain is counted. One that runs out of steps may have up to 50 meV left. The size correction (after Kumagai and Oba) uses a static permittivity of 10.9 to 11.0 by axis. Of the structures in PBEsol, 36 began from random distortions, at charges of +2, +1, 0, −1 and −2. Where PBEsol left other forms near the best there, the lowest few were relaxed in r²SCAN too. Last, five in PBEsol began from the best structure of a nearby charge. That stage found no clearly lower state that is counted. Since the first supercell's size can decide between close structures, one more of them, at a charge of 0, was relaxed in r²SCAN in a larger one too. No clearly lower state came of that.", "Only the nearest neighbours are listed, so longer bonds may be left out.", "Every value leaves out spin–orbit coupling, which in r²SCAN narrows the host's gap by 0.05 eV (3%).", "The host was relaxed with its symmetry kept. On a coarser k-mesh that both codes took, VASP's gap with the supercell's PAW files differs from our DFT code's in HSE06 by +0.003 eV (+0.1%), and in DD-RSH-CAM by +0.011 eV (+0.5%).", "DD-RSH-CAM's share of exact exchange comes from the electronic permittivity in r²SCAN, and wasn't made self-consistent. Fitted to the screening in the random-phase approximation on r²SCAN's bands, its inverse range is 1.22 Å⁻¹.", "The search can still miss a lower structure. In 91 settled defects of a random sample, twelve further random starting structures at each charge that they held lowered the least energy at some Fermi level by over 0.1 eV in 11, in r²SCAN's first supercell. The median of those falls was 0.4 eV (17% of the gap), and the largest 1.9 eV. Counting unstable charges too, 27 of 424 states fell by over 0.1 eV. This record's values include no such further random structures.", "To scale any error here, 0.1 eV is 4.4% of this crystal's gap in HSE06. The tests and other runs of ours that the methods' notes cite mostly used earlier builds of the programs."], "on r²SCAN": ["Aligned by the mean electrostatic potential, HSE06's valence-band top lies 0.27 eV below r²SCAN's, and its conduction-band bottom 0.08 eV above r²SCAN's, whose gap is 1.92 eV with the supercell's settings. Unless it is said below, a deep level stays put while those edges move, so its depth changes by that edge's shift.", "With r²SCAN, VASP also relaxed the states that are stable or nearly so in a larger supercell, of 96 atoms whose images lie 13.9 Å apart, and corrected them likewise. That changed their energies by −0.06 eV at +2, 0.00 eV at +1, +0.02 eV at 0, −0.03 eV at −1 and −0.07 eV at −2. The results include those changes, while the structures and the relaxation that follows a capture are the first cell's. Any other charge takes the change of the nearest one that was repeated. Counting from the valence-band top, the first cell alone gave (+2/+1) at 0.80 eV; (+1/0) at 1.26 eV; (0/−1) at 2.16 eV.", "At a charge of +2, it has 4 P at 2.52 Å, where Al had 4 P at 2.39 Å. At a charge of +1, with one unpaired electron and 85% of the atoms' spin on four P and one Sb, it has 4 P at 2.60 Å, where Al had 4 P at 2.39 Å. At a charge of 0, it has 4 P at 2.62 to 2.71 Å, where Al had 4 P at 2.39 Å. At a charge of −1, with one unpaired electron and 70% of the atoms' spin on one Sb and one P, it has 4 P at 2.59 to 2.97 Å, where Al had 4 P at 2.39 Å, and lies 0.7 Å off the site.", "These energies put the crystal 14 meV per atom above its competing phases of other formulas, which is within the functional's error, so it is taken as level with them, which narrows the chemical potentials' range or fixes them.", "Of that relaxation, 0.05 eV is the correction for the cell's size, mostly for the ions' polarisation beyond it. The motion and its forces are only those within the cell. By the forces that set off that motion, the phonons' mean energy is 28 meV. That makes the band 0.20 eV wide at half its height in the cold, and 0.28 eV at 300 K. The two states' parabolas cross 1.1 eV up, which is the classical barrier to capture without light. Any error in HSE06's gap passes into these energies. Stiff modes rule the phonons' mean energy, and far softer ones the atoms' motion, so that Huang–Rhys factor can't be trusted. In our tests of an earlier version of this method in GaN, emission peaks were 0.15 to 0.9 eV too low, or 4 to 26% of its gap.", "With the Fermi level less than 0.18 eV above the valence-band top its energy is below zero, so it would form until it had pushed the Fermi level back.", "The chemical potentials rest on energies at 0 K in r²SCAN, by our DFT code, of the elements, the host and any competing phases, each relaxed within its symmetry and searched for lower magnetic states in small cells. Those phases were picked from lists of known and predicted crystals by earlier calculations and learned potentials' estimates, so one may have been missed. Unmeasured cells that seem to be only the host with a little of the guest weren't counted."], "on HSE06": ["Our DFT code then relaxed the perfect cell and five of the defect's structures in HSE06, on the same lattice. The perfect cell's atoms hardly moved. The valence-band top and the gap of 2.27 eV are HSE06's by our DFT code for the crystal's own cell, whose atoms were relaxed likewise, but on a k-mesh and with its symmetry kept. That hardly changed the gap.", "At each structure's end our DFT code searched for a lower electronic state, with the net spin free. The atoms were held in that search, so it can miss a state that is lower only once they have moved. For the states that count it found none more than 0.03 eV lower.", "With r²SCAN, VASP also relaxed the states that are stable or nearly so in a larger supercell, of 96 atoms whose images lie 13.9 Å apart, and corrected them likewise. That changed their energies by −0.06 eV at +2, 0.00 eV at +1, +0.02 eV at 0, −0.03 eV at −1 and −0.07 eV at −2. HSE06 wasn't run in that cell, and its energies at those charges are given the same changes. Any other charge takes the change of the nearest one that was repeated.", "At a charge of +2, it has 4 P at 2.50 Å, where Al had 4 P at 2.39 Å. At a charge of +1, with one unpaired electron and 70% of the atoms' spin on four P and one Sb, it has 4 P at 2.59 Å, where Al had 4 P at 2.39 Å. At a charge of 0, it has 4 P at 2.60 to 2.72 Å, where Al had 4 P at 2.39 Å. At a charge of −1, with one unpaired electron and 37% of the atoms' spin on one Sb, it has 4 P at 2.58 to 2.97 Å, where Al had 4 P at 2.39 Å, and lies 0.7 Å off the site.", "The defect's own relaxation in HSE06 gained 0.01 eV at +2, 0.01 eV at +1, 0.01 eV at 0, 0.01 eV at −1 and 0.01 eV at −2.", "The atoms then move, by 5.3 amu^½ Å in mass-weighted distance, and give 0.28 eV to phonons, so the emission peaks at 1.00 eV. Of that relaxation, 0.05 eV is the correction for the cell's size, mostly for the ions' polarisation beyond it. The motion and its forces are only those within the cell. By the forces that set off that motion, the phonons' mean energy is 32 meV. That makes the band 0.22 eV wide at half its height in the cold, and 0.30 eV at 300 K. The two states' parabolas cross 0.89 eV up, which is the classical barrier to capture without light. Any error in HSE06's gap passes into these energies. Stiff modes rule the phonons' mean energy, and far softer ones the atoms' motion, so that Huang–Rhys factor can't be trusted. This hybrid's light, as it's calculated here, wasn't checked against measurement."], "on DD-RSH-CAM": ["Our DFT code then relaxed the perfect cell and five of the defect's structures in DD-RSH-CAM, on the same lattice. The perfect cell's atoms moved by up to 0.01 Å, which gained 0.00 eV, and the defect's structures were given the same moves beforehand. The valence-band top and the gap of 2.38 eV are DD-RSH-CAM's by our DFT code for the crystal's own cell, whose atoms were relaxed likewise, but on a k-mesh and with its symmetry kept. That hardly changed the gap. DD-RSH-CAM's share of exact exchange falls from 100% at short range to 12% at long range, which is the inverse of the crystal's electronic permittivity, and is half way between at 0.4 Å.", "At each structure's end our DFT code searched for a lower electronic state, with the net spin free. The atoms were held in that search, so it can miss a state that is lower only once they have moved. For the states that count it found none more than 0.03 eV lower.", "With r²SCAN, VASP also relaxed the states that are stable or nearly so in a larger supercell, of 96 atoms whose images lie 13.9 Å apart, and corrected them likewise. That changed their energies by −0.06 eV at +2, 0.00 eV at +1, +0.02 eV at 0, −0.03 eV at −1 and −0.07 eV at −2. DD-RSH-CAM wasn't run in that cell, and its energies at those charges are given the same changes. Any other charge takes the change of the nearest one that was repeated.", "That puts (+2/+1) 1.40 eV, (+1/0) 0.99 eV and (0/−1) 0.16 eV below HSE06's conduction-band bottom.", "At a charge of +2, it has 4 P at 2.50 Å, where Al had 4 P at 2.39 Å. At a charge of +1, with one unpaired electron and 69% of the atoms' spin on four P and one Sb, it has 4 P at 2.59 Å, where Al had 4 P at 2.39 Å. At a charge of 0, it has 4 P at 2.60 to 2.72 Å, where Al had 4 P at 2.39 Å. At a charge of −1, with one unpaired electron and 49% of the atoms' spin on one Sb and one P, it has 4 P at 2.58 to 2.96 Å, where Al had 4 P at 2.39 Å, and lies 0.7 Å off the site.", "The defect's own relaxation in DD-RSH-CAM gained 0.01 eV at +2, 0.01 eV at +1, 0.01 eV at 0, 0.01 eV at −1 and 0.01 eV at −2.", "At a charge of +2 the defect can capture an electron from the conduction-band bottom, which frees 1.33 eV. The atoms then move, by 1.7 amu^½ Å in mass-weighted distance, and give 0.30 eV to phonons, so the emission peaks at 1.03 eV. Of that relaxation, 0.05 eV is the correction for the cell's size, mostly for the ions' polarisation beyond it. The motion and its forces are only those within the cell. By the forces that set off that motion, the phonons' mean energy is 38 meV, and so the Huang–Rhys factor is 7.9. That makes the band 0.25 eV wide at half its height in the cold, and 0.32 eV at 300 K. The two states' parabolas cross 0.87 eV up, which is the classical barrier to capture without light. Any error in DD-RSH-CAM's gap passes into these energies. Stiff modes rule the phonons' mean energy, so the Huang–Rhys factor is a lower bound. This hybrid's light, as it's calculated here, wasn't checked against measurement."]}, "run_times": ["HSE06 single point, with a search for lower states, in our DFT code, 2 runs (48 atoms): 66 to 125 s each on 8 vCPUs (AMD EPYC).", "HSE06 relaxation, with a search for lower states, in our DFT code, 6 runs (48 atoms): 31 to 291 s each on 8 vCPUs (AMD EPYC, Intel Xeon).", "HSE06 band edges of the host in our DFT code (4 atoms): 3 s on 16 vCPUs (AMD EPYC).", "HSE06 relaxation of the host's own cell in our DFT code (4 atoms): 10 s on 8 vCPUs (Intel Xeon).", "HSE06 band edges of the host in our DFT code (4 atoms): 5 s on 8 vCPUs (AMD EPYC).", "DD-RSH-CAM single point, with a search for lower states, in our DFT code, 2 runs (48 atoms): 85 to 221 s each on 8 vCPUs (AMD EPYC, Intel Xeon).", "DD-RSH-CAM relaxation, with a search for lower states, in our DFT code, 6 runs (48 atoms): 56 to 331 s each on 8 vCPUs (AMD EPYC, Intel Xeon).", "DD-RSH-CAM band edges of the host in our DFT code (4 atoms): 5 s on 16 vCPUs (AMD EPYC).", "DD-RSH-CAM relaxation of the host's own cell in our DFT code (4 atoms): 28 s on 8 vCPUs (Intel Xeon).", "DD-RSH-CAM band edges of the host in our DFT code (4 atoms): 12 s on 8 vCPUs (Intel Xeon).", "HSE06 single point of a reference in our DFT code, 2 runs (1 to 2 atoms): 11 to 18 s each on 8 vCPUs (AMD EPYC).", "r²SCAN single point, with a search for lower states, in our DFT code, 5 runs (48 atoms): 36 to 155 s each on 8 vCPUs (Intel Xeon).", "r²SCAN single point of a reference in our DFT code, 2 runs (1 to 2 atoms): 6 to 7 s each on 8 vCPUs (Intel Xeon).", "G₀W₀ of the host in our DFT code (4 atoms): 7 s on 16 vCPUs (AMD EPYC).", "G₀W₀ of a doped supercell in our DFT code, 2 runs (48 atoms): 58 to 127 s each on 16 vCPUs (Intel Xeon)."]}